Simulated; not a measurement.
{"formula": "BiAsS3", "space_group": "Pnma", "property": "surface energy and band edges", "of": {"face": "(1 0 0)", "termination": "S, with As (out of AsS) at 1.32 Å, S at 2.72 Å, S (out of AsS) at 3.05 Å and 2 Bi at 4.57 Å beneath it as cut"}, "method": {"name": "r²SCAN+rVV10 on a slab, with HSE06 for the band edges that are marked so", "program": "dft", "known_error": "In our tests on ten faces, ionisation energies were on average 0.4 eV off in HSE06 and 0.8 in r²SCAN, and up to 1.1 and 1.7 too low (MgO), and seven faces' affinities 0.3 and 0.4 eV off on average, and up to 0.9 and 1.2; the surface energy is untested."}, "notes": ["Layers, chains or molecules can stay where the learned potential left them, with forces under the limit, so the outer atoms' moves are unsure.", "The cut isn't flat, but goes round some atoms.", "The cut breaks only long contacts, 4.0 Bi–S (3.10 Å) per nm², for the two new faces together.", "The slab is bare and stoichiometric. A learned potential (PET-OMat) chose its cut and starting positions, from which r²SCAN+rVV10 relaxed it, with its middle held. A reconstruction may have been missed.", "The remaining notes are on the crystal's structure and ground state.", "With spin–orbit coupling a gap in r²SCAN+rVV10 is usually too narrow, so it needn't be nearer the real one than the gap without."], "caution": "The crystal's structure or ground state is in some doubt; see the notes after the results.", "structure": {"cell": {"a": 9.406, "b": 3.783, "c": 13.197}, "sites": [["Bi", "4c", 0.0041, 0.25, 0.1391], ["As", "4c", 0.1549, 0.25, 0.5696], ["S", "4c", 0.1611, 0.25, 0.973], ["S", "4c", 0.3028, 0.25, 0.7099], ["S", "4c", 0.4859, 0.25, 0.1263]], "relaxed_in": "r²SCAN+rVV10", "starting_structure": "a calculated one from the Alexandria database", "slab": {"atoms": 60, "thickness_A": 28.2, "surface_cell": {"a": 3.78, "b": 13.2, "gamma": 90.0}}}, "values": {"surface_energy_J_per_m2": 0.37, "ionisation_energy_eV": 6.04, "electron_affinity_eV": 5.03, "ionisation_energy_hse06_eV": 6.28, "electron_affinity_hse06_eV": 4.87, "gap_at_face_eV": 1.01, "tensile_surface_stress_averaged_over_directions_N_per_m": 0.4, "outer_atoms_move_out_from_slab_middle_A": {"S": -0.01}}, "ground_state": {"method": "r²SCAN+rVV10", "program": "dft", "energy_above_hull_meV_per_atom": 49, "magnetic_order": "none"}, "notes_on_the_results": {"notes": ["The values leave out spin–orbit coupling, which takes the crystal's gap from 1.01 to 0.90 eV, and can move both band edges.", "The remaining notes are on the crystal's structure and ground state.", "Spin–orbit coupling narrows the gap in r²SCAN+rVV10 little, if at all. In our tests on such compounds of Pb, Bi or Po, that gap was typically 20 to 30% narrower than HSE06's, which may itself be too wide."]}, "run_times": {"this_property": ["The learned potential PET-OMat, first guess at the structure, which DFT may not use (20 atoms): 12 s on 4 vCPUs (AMD EPYC).", "The learned potential PET-OMat, screening and relaxations of candidate slabs, 3 runs (at most 128 atoms): from 72 s (1 face) to 8.3 min (14 faces) on 16 vCPUs (AMD EPYC), summing to 11 min.", "r²SCAN+rVV10 relaxation in a fixed cell, 6 runs (cell with vacuum): from 17 s (20 atoms, 10 k-points, 8 steps) to 91 s (60 atoms, 10 k-points, 8 steps) on 16 vCPUs (AMD EPYC), summing to 5.1 min.", "r²SCAN+rVV10 single point, 5 runs: from 17 s (20 atoms, 36 k-points) to 35 s (40 atoms, 4 k-points, cell with vacuum) on 4 vCPUs (AMD EPYC), summing to 1.9 min.", "r²SCAN+rVV10 single point, 7 runs: from 12 s (20 atoms, 80 k-points) to 40 s (60 atoms, 16 k-points, cell with vacuum) on 16 vCPUs (AMD EPYC), summing to 2.8 min.", "r²SCAN+rVV10 single point with band energies, 3 runs (bands at 21 k-points, cell with vacuum): from 49 s (40 atoms, 18 k-points) to 99 s (60 atoms, 16 k-points) on 16 vCPUs (AMD EPYC), summing to 4.1 min.", "r²SCAN+rVV10 single point with band energies, 2 runs (20 atoms, bands at 1 k-point): 11 s (24 k-points) and 16 s (32 k-points) on 4 vCPUs (AMD EPYC).", "HSE06 single point with band energies (20 atoms, 32 k-points, bands at 7 k-points): 34 s on 32 vCPUs (AMD EPYC).", "HSE06 single point, 3 runs (cell with vacuum): from 32 s (20 atoms, 8 k-points) to 1.7 min (40 atoms, 5 k-points) on 16 vCPUs (AMD EPYC), summing to 3.5 min.", "Together these used 7.6 vCPU-hours.", "These runs were for 3 cuts of its faces together."]}}